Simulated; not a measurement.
{"formula": "Sr2Sc2O5", "space_group": "P4/mmm", "property": "Seebeck coefficient against doping and temperature", "of": {"carriers": "electrons"}, "method": {"name": "Boltzmann equation at a constant relaxation time, on HSE06's bands with spin–orbit coupling, as our own script fitted them to its levels and r²SCAN's", "program": "The DFT code and BoltzTraP2 26.3.1", "known_error": "In our only tests with gaps over 1 eV in r²SCAN, on three oxides and TiCoSb, whose gaps reach 2.2 eV, it fell short of all 14 measured coefficients, typically by a third."}, "notes": ["BoltzTraP2 interpolated the bands from 74 k-points that symmetry leaves distinct, and misses further points near the edges by about 1 meV.", "Each mass is that of one parabolic band with as many electrons and the same conductivity or Seebeck coefficient.", "The values without an axis are for grains of all orientations side by side.", "While one sign of carrier conducts, the coefficient depends on how the relaxation time changes with energy, and not on its length. The second set of values has scattering in proportion to the density of states, which in doped crystals missed measurements by more, nearly always falling short, and sometimes had the wrong sign.", "The highest power factor is sought among the dopings of 10¹⁷ to 10²¹ per cm³ that give the coefficient the carriers' own sign, and leave the Fermi level within 0.5 eV of the gap.", "Doping only moves the Fermi level in the static crystal's bands, which is crude at 10²¹ per cm³. Phonon drag and polarons are left out, and whether the crystal can be so doped or so heated isn't calculated.", "The remaining notes are on the crystal's structure and ground state.", "The gap in r²SCAN is typically 20 to 30% too narrow, by our tests."], "structure": {"cell": {"a": 4.071, "c": 7.832}, "sites": [["Sr", "1a", 0, 0, 0], ["Sr", "1b", 0, 0, 0.5], ["Sc", "2h", 0.5, 0.5, 0.2496], ["O", "1c", 0.5, 0.5, 0], ["O", "4i", 0, 0.5, 0.2913]], "relaxed_in": "r²SCAN", "starting_structure": "a calculated one from the Alexandria database"}, "values": {"net_doping_per_cm3": [1e+18, 1e+19, 1e+20, 1e+21], "seebeck_coefficient_microvolt_per_K": {"300 K": [-459, -265, -100, -24], "600 K": [-550, -353, -168, -47], "900 K": [-603, -406, -215, -70]}, "seebeck_coefficient_with_scattering_by_density_of_states_microvolt_per_K": {"300 K": [-409, -218, -68, -2], "600 K": [-499, -303, -124, -16], "900 K": [-550, -352, -164, -31]}, "seebeck_coefficient_by_axis_microvolt_per_K": {"a": {"300 K": [-461, -266, -102, -30], "600 K": [-553, -357, -172, -57], "900 K": [-610, -413, -223, -82]}, "c": {"300 K": [-458, -263, -97, -8], "600 K": [-544, -347, -160, -19], "900 K": [-590, -392, -200, -35]}}, "conductivity_over_relaxation_time_1e18_per_ohm_m_s": {"300 K": [0.036, 0.36, 3.5, 27], "600 K": [0.034, 0.34, 3.3, 26], "900 K": [0.033, 0.33, 3.2, 25]}, "conductivity_over_relaxation_time_by_axis_1e18_per_ohm_m_s": {"a": {"300 K": [0.033, 0.33, 3.3, 29], "600 K": [0.033, 0.32, 3.2, 29], "900 K": [0.032, 0.32, 3.1, 28]}, "c": {"300 K": [0.041, 0.41, 3.9, 23], "600 K": [0.038, 0.38, 3.6, 21], "900 K": [0.035, 0.35, 3.3, 20]}}, "fermi_level_above_the_conduction_band_bottom_eV": {"300 K": [-0.07, -0.01, 0.09, 0.41], "600 K": [-0.2, -0.08, 0.07, 0.4], "900 K": [-0.35, -0.17, 0.03, 0.39]}, "conductivity_mass_in_electron_masses": {"300 K": [0.78, 0.79, 0.81, 1.0], "600 K": [0.82, 0.82, 0.84, 1.1], "900 K": [0.86, 0.86, 0.89, 1.1]}, "seebeck_mass_in_electron_masses": {"300 K": [0.77, 0.77, 0.78, 0.79], "600 K": [0.77, 0.77, 0.78, 0.79], "900 K": [0.78, 0.78, 0.78, 0.8]}, "highest_power_factor_over_relaxation_time_1e10_W_per_m_K2_s": {"300 K": 3.6, "600 K": 9.7, "900 K": 17}, "doping_at_that_power_factor_per_cm3": {"300 K": 6e+19, "600 K": 2e+20, "900 K": 3e+20}, "seebeck_coefficient_at_that_power_factor_microvolt_per_K": {"300 K": -130, "600 K": -139, "900 K": -145}, "gap_of_these_bands_eV": 3.5}, "ground_state": {"method": "r²SCAN", "program": "dft", "energy_above_hull_meV_per_atom": 89, "magnetic_order": "none"}, "notes_on_the_results": {"notes": ["The bands are r²SCAN's, corrected by a fit to HSE06's own levels at 42 k-points. Near the edges the fit misses a point that is left out of it by about 1 meV, on average.", "The bands have a gap of 3.50 eV, against a gap of 2.48 eV in r²SCAN with spin–orbit coupling.", "Within 0.3 eV of their bottom, the conduction bands have minima at M (one valley). Valleys with a barrier of under 15 meV between them count as one."]}, "run_times": {"this_property": ["r²SCAN+SOC single point with band energies, 2 runs (9 atoms, 64 k-points): 5 s (bands at 40 k-points) and 12 s (bands at 52 k-points) on 16 vCPUs.", "r²SCAN+SOC single point with band energies, 3 runs (9 atoms, 64 k-points): from 17 s (bands at 3 k-points) to 22 s (bands at 12 k-points) on 4 vCPUs (Intel Xeon), summing to 59 s.", "Gaussian-process model of a hybrid's correction to the bands, 3 runs: 1 s each on 4 vCPUs (AMD EPYC), summing to 3 s.", "HSE06+SOC single point with band energies, 2 runs (9 atoms, 75 k-points, light settings): 24 s (bands at 12 k-points) and 61 s (bands at 18 k-points) on 16 vCPUs.", "BoltzTraP2, band interpolation and Boltzmann transport (9 atoms, 6 bands, 74 irreducible k-points): 4 s on 4 vCPUs (AMD EPYC).", "BoltzTraP2, band interpolation and search for valleys (9 atoms, 6 bands, 74 irreducible k-points): 3 s on 4 vCPUs (AMD EPYC).", "Together these used 32 vCPU-minutes."]}}